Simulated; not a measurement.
{"formula": "HfZrCo2", "space_group": "P4/mmm", "property": "electric field gradients and quadrupole couplings", "method": {"name": "r²SCAN", "program": "dft", "known_error": "In our tests on 74 crystals, none a known magnet or with a U, 83 quadrupole couplings lay typically 10% from the measured ones, but small ones can be far off, and in four salts with nearly degenerate d orbitals Fe's Mössbauer splittings were mostly 1.6 to 3 times too large."}, "notes": ["The gradients are for atoms at rest. Vzz is the tensor's principal value of largest size. A coupling is the size of eQVzz/h, for the isotope's tabulated quadrupole moment Q (Stone, IAEA, INDC(NDS)-0833, 2021).", "Spin–orbit coupling is left out, which can move the gradients at and beside Hf. In our tests it moved some heavy elements' by next to nothing, and Bi's in Bi₂Se₃ by over half.", "The gradients are those of the magnetic state, whose order, uneven filling of the orbitals or slight distortion can give a site a gradient or an asymmetry that the structure's symmetry forbids. Where it makes a site's atoms differ, the largest is given. An NQR line leaves out the hyperfine field of that order, which would split it.", "The remaining notes are on the crystal's structure and ground state.", "r²SCAN puts the magnetic metals Cr, Fe and Co too low in energy beside many of their compounds, so one that has been made can seem unstable, most of all where that element is among its competing phases.", "r²SCAN can give a metal moments that are too large, or that the real one lacks, and can choose the wrong order."], "caution": "Some of these results are doubtful; see the notes after them.", "structure": {"cell": {"a": 3.187, "c": 6.386}, "sites": [["Hf", "1a", 0, 0, 0], ["Zr", "1b", 0, 0, 0.5], ["Co", "2h", 0.5, 0.5, 0.2452]], "relaxed_in": "r²SCAN", "starting_structure": "a calculated one from the Alexandria database"}, "values": {"sites": {"Hf": {"Vzz_1e21_V_per_m2": 0.95, "asymmetry": 0.0, "isotope": "177Hf", "quadrupole_coupling_size_MHz": 77.4, "highest_NQR_line_MHz": 16.6}, "Zr": {"Vzz_1e21_V_per_m2": -0.51, "asymmetry": 0.0, "isotope": "91Zr", "quadrupole_coupling_size_MHz": 2.16, "highest_NQR_line_MHz": 0.647}, "Co": {"Vzz_1e21_V_per_m2": 0.03}}}, "ground_state": {"method": "r²SCAN", "program": "dft", "energy_above_hull_meV_per_atom": 2, "magnetic_order": "ferromagnetic"}, "notes_on_the_results": {"notes": ["By Löwdin's projections, Co's d orbitals hold 7.76 electrons, and dxy + dx²−y² − (dxz + dyz)/2 − dz² is 0.00, with z along the axis of Vzz. These counts move charge from anions to cations, so they compare only between sites with like neighbours, and to about 0.03 electron. A positive imbalance makes Vzz more positive, but uneven p orbitals, which aren't counted, often outweigh it.", "At Hf and Zr, a coarser mesh of k-points may change the gradient by up to a quarter, or by 0.04 × 10²¹ V/m² where it is small.", "At Co the asymmetry comes out as 0.00, with Vzz along c, and 59Co's coupling and highest NQR line as 0.264 and 0.057 MHz. Only Vzz is given as a value, and it shows only that the gradient is near zero, since in a metal so small a one may be mostly the k-mesh's noise."]}, "run_times": {"this_property": ["r²SCAN single point with electric field gradients, 2 runs (4 atoms, spin-polarised): 35 s (5,832 k-points) and 60 s (15,000 k-points) on 16 vCPUs.", "r²SCAN single point (4 atoms, 3,468 k-points, spin-polarised): 65 s on 4 vCPUs (Intel Xeon).", "Together these used 30 vCPU-minutes."]}}